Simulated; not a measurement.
{"molecule": "SnCl4(SMe2)", "what": "The cross section and rate for the ionisation of tetrachloro(dimethyl sulfide)tin by electrons, with its polarisability, in the gas", "formula": "C2H6Cl4SSn", "ligands": {"SMe2": "dimethyl sulfide"}, "about": "Each species is calculated as one molecule in vacuum, in its lowest form found. Molecules are chosen to fill series, and some have never been made.", "series": ["The ions of MCl4(SMe2), in the gas", "The ions of SnCl4L (L neutral), in the gas"], "method": {"structure": "The lowest form found of the neutral, a singlet, from starts that the learned potential OrbMol-v2 proposed. It was relaxed in ωB97X-D3(BJ), in PySCF.", "cross_section": "The binary-encounter-Bethe (BEB) model of Kim and Rudd (Phys. Rev. A 50, 3954), a formula with no fitted constant, on the binding and kinetic energies of Hartree–Fock orbitals from PySCF 2.15.1. Those are in def2-TZVP. The level with the largest share (94%) of the orbital that ωB97X-D3(BJ)'s ion lacks is moved to ωB97M-V's vertical ionisation energy, as is any that lies above that, and the others keep Hartree–Fock's energies, which are often too deep. The rates depend strongly on those levels, so they're rougher than the peak. It's the total over all the ions that a collision gives, but leaves out excitation followed by autoionisation. Orbitals of like energies are listed together. Atoms beyond Ne have that basis uncontracted, and SBKJC core potentials, after Huo and Kim (Chem. Phys. Lett. 319, 576). Ionisation from those cores is left out.", "on_G₀W₀'s_levels": "The same sum, on ωB97X-D3(BJ)'s orbitals in that basis, with their binding energies from PySCF's G₀W₀ (density-fitted, by analytic continuation), and with no level moved. Each estimates a band of the photoelectron spectrum, without spin–orbit coupling, though beyond about 20 eV a real band often breaks up into satellites. Levels that DFT puts deeper than 40 eV only keep DFT's energies, and are marked so. A level's make-up is Löwdin's, in the free atoms' orbitals.", "dipole_and_polarisability": "ωB97M-V without its VV10 term, in PySCF, with all electrons in x2c-TZVPPall and diffuse functions. The polarisability is the electronic part alone, from the dipole in small static fields."}, "checks_against_measurements": ["On 13 measured peak cross sections of main-group molecules (etchants, CO2 and halides of Si, Ga, Ge and Sn), BEB on Hartree–Fock's levels is off by a mean of 1.54 Å² (20.6%), and it misses the limits that were set beforehand (20% in values, 50% in their differences, and 85% of those with the right sign). Its mean signed error is -9.8%, and its largest is 3.71 Å². Its differences between related molecules are 38% off, and 10 of the 11 that are clearly not zero have the right sign. On those 13, BEB on G₀W₀'s levels is off by 22.7%, and misses the limits too. On 7 more (alcohols, oxides of nitrogen and C2H2), which are too few to judge, the two are off by 12.5% and 20.6%, or 16.1% and 19.5% with a rough value for SiMe4.", "The rates, and the cross sections away from the peak, aren't checked.", "On 240 measured photoelectron bands up to 20 eV, of 50 small closed-shell molecules with no metal (matched in order), G₀W₀ is off by a mean of 0.24 eV (1.6%) and at most 1.0 eV, which passes the limit of 3% that was set beforehand. On 58 measured first bands of closed shells, many with heavy atoms, G₀W₀ is off by a mean of 0.15 eV (1.3%) and at most 0.5 eV, which passes the limit of 3% that was set beforehand. Radicals' aren't checked.", "On 16 measured polarisabilities (of hydrides, halides, three metallocenes and OsO4), ωB97M-V is off by a mean of 0.31 Å³ (3.6%), which passes the limit of 6% that was set beforehand, as do its trends. It had no case like this one, so this counts as unchecked."], "vertical_ionisation_energy_eV": {"ωB97M-V": 10.03, "PBE0-D3(BJ)": 9.81, "r²SCAN-D4": 9.59, "B2GP-PLYP-D3(BJ)": 10.0}, "Hartree–Fock_orbitals_[binding_eV,kinetic_eV,electrons]": [[11.0, 23.4, 2, "moved to the ionisation energy"], [11.9, 24.1, 4], [12.3, 24.6, 2], [12.8, 23.6, 6], [13.0, 22.7, 4], [13.3, 23.0, 2], [14.6, 21.7, 4], [14.9, 20.5, 2], [15.0, 27.0, 2], [16.5, 26.9, 2], [17.0, 25.8, 2], [17.6, 22.5, 4], [18.5, 17.4, 2], [23.5, 25.2, 2], [27.1, 34.1, 2], [28.7, 14.8, 2], [29.6, 14.7, 6], [30.8, 18.7, 2], [307.3, 435.9, 4]], "BEB_cross_section_Å²": {"12 eV": 0.323, "15 eV": 2.7, "20 eV": 8.45, "30 eV": 16.4, "50 eV": 22.9, "70 eV": 24.0, "100 eV": 23.0, "200 eV": 17.8, "500 eV": 10.2, "1000 eV": 6.11}, "its_peak": {"eV": 70, "Å²": 24.0}, "BEB_rate_coefficient_for_Maxwellian_electrons_m³_per_s": {"kT = 2 eV": {"value": 3.9e-16, "with_the_methods'_highest_and_lowest_ionisation_energies": [3.9e-16, 4.3e-16]}, "kT = 3 eV": {"value": 3.8e-15, "with_the_methods'_highest_and_lowest_ionisation_energies": [3.8e-15, 4.1e-15]}, "kT = 5 eV": {"value": 2.9e-14, "with_the_methods'_highest_and_lowest_ionisation_energies": [2.9e-14, 3e-14]}, "kT = 10 eV": {"value": 1.6e-13, "with_the_methods'_highest_and_lowest_ionisation_energies": [1.6e-13, 1.6e-13]}}, "on_G₀W₀'s_levels": {"G₀W₀_levels_[binding_eV,kinetic_eV,electrons,make-up]": [[10.4, 23.9, 2, "64% S 3p, 24% Cl 3p"], [11.2, 24.4, 4, "99% Cl 3p"], [11.5, 24.9, 2, "94% Cl 3p"], [11.9, 23.6, 6, "91% Cl 3p"], [12.1, 22.8, 4, "98% Cl 3p"], [12.4, 23.9, 2, "54% Cl 3p, 23% S 3p"], [13.6, 22.1, 4, "63% Cl 3p"], [13.9, 20.6, 2, "58% Cl 3p"], [14.1, 27.4, 2, "43% C 2p"], [15.5, 27.2, 2, "59% C 2p, 35% H 1s"], [15.9, 26.0, 2, "53% C 2p, 23% H 1s"], [16.4, 22.9, 4, "49% C 2p, 25% H 1s"], [17.1, 16.7, 2, "36% Cl 3p, 23% Sn 5s"], [20.9, 26.4, 2, "27% S 3s, 25% H 1s"], [23.9, 34.9, 2, "52% C 2s, 34% H 1s"], [24.2, 14.9, 2, "90% Cl 3s"], [24.8, 14.5, 4, "87% Cl 3s"], [25.4, 14.5, 2, "70% Cl 3s"], [26.5, 18.9, 2, "34% S 3s, 25% C 2s"], [281.2, 435.5, 4, "99% C 1s", "DFT's"]], "BEB_cross_section_Å²": {"12 eV": 0.5, "15 eV": 4.02, "20 eV": 10.7, "30 eV": 19.6, "50 eV": 26.3, "70 eV": 27.2, "100 eV": 25.9, "200 eV": 19.7, "500 eV": 11.2, "1000 eV": 6.68}, "its_peak": {"eV": 67, "Å²": 27.2}, "BEB_rate_coefficient_for_Maxwellian_electrons_m³_per_s": {"kT = 2 eV": 5.5e-16, "kT = 3 eV": 5.2e-15, "kT = 5 eV": 3.7e-14, "kT = 10 eV": 1.9e-13}, "agreement": "Its first level, at 10.39 eV, is 4% above ωB97M-V's vertical ionisation energy without its spin–orbit shift. Its peak is 13% above that on Hartree–Fock's levels, and its rate at kT = 3 eV is 34% above theirs."}, "in_ωB97M-V": {"dipole_moment_D": 6.26, "mean_polarisability_Å³": 21.1}, "atoms_in_ωB97X-D3(BJ)_Å": "Sn 0.000 0.000 0.000; Cl -2.040 1.003 0.446; Cl 1.054 1.872 -0.867; Cl -0.799 -1.673 -1.390; Cl 0.529 -0.601 2.177; C 3.548 -0.351 0.378; S 2.338 -1.123 -0.696; C 2.271 -2.775 -0.004; H 4.523 -0.835 0.230; H 3.230 -0.427 1.426; H 3.612 0.704 0.084; H 1.497 -3.323 -0.557; H 3.243 -3.265 -0.147; H 2.008 -2.732 1.061", "run_times": ["ωB97X-D3(BJ) relaxations of a neutral species, with its vibrations, and its single points in four functionals and with spin–orbit coupling, and its ions at that structure, its Hartree–Fock orbitals and its dipole in small fields, in PySCF (14 atoms): 1,077 s on 8 vCPUs (Intel Xeon).", "ωB97X-D3(BJ) single points of a neutral and its cation, with the neutral's Hartree–Fock orbitals and G0W0 levels, in PySCF (14 atoms): 284 s on 8 vCPUs (Intel Xeon)."]}